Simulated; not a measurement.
{"formula": "Sr2AgRhO5", "space_group": "Cmcm", "property": "magnetic ground state among collinear orders", "method": {"name": "r²SCAN", "program": "dft", "known_error": "On oxides and halides that come out as metals without a U in our tests, it told rightly whether a magnet has a net moment or is an antiferromagnet in 25 of 44, and gave moments to 32 of 38 that have no magnetic order. Its competing phases and elements may have used any of our builds. Put on one zero, their energies agreed within 0.13 meV per atom in nine of ten, but about one magnetic run in fifty ended in another state."}, "notes": ["The moments are spins alone, and a site's is that within a sphere whose radius is about 0.4 of its atom's shortest bond. That holds only a third to three quarters of a 4d or 5d ion's spin.", "A label such as O2 counts that element's sites, in the structure's order.", "Without a U, r²SCAN can turn an insulating oxide or halide with moments into a metal.", "r²SCAN can give a metal moments that are too large, or that the real one lacks, and can choose the wrong order."], "caution": "Some of these results are doubtful; see the notes after them.", "structure": {"cell": {"a": 3.279, "b": 15.477, "c": 9.309}, "sites": [["Ag", "4c", 0, 0.008, 0.25], ["Sr", "8f", 0, 0.3767, 0.0312], ["Rh", "4c", 0, 0.7278, 0.25], ["O", "4a", 0, 0, 0], ["O", "4c", 0, 0.6051, 0.25], ["O", "4c", 0, 0.8577, 0.25], ["O", "8f", 0, 0.2241, 0.1175]], "relaxed_in": "r²SCAN", "starting_structure": "a calculated one from the Alexandria database"}, "values": {"magnetic_order": "antiferromagnetic", "kind_of_order_is_decided_in_this_method": false, "net_moment_μB_per_formula_unit": 0.0, "site_moments_μB": {"Rh": [0.62, -0.62], "O2": [0.26, -0.26], "O3": [0.15, -0.15], "O4": [0.07, -0.07]}, "list_of_orders": [{"order": "spins opposed in none of the Rh–Rh pairs at 3.28 Å, all at 4.98 Å and none at 7.92 Å", "energy_meV_per_magnetic_atom": -3.1}, {"order": "the ground state's order (spins opposed in none of the Rh–Rh pairs at 3.28 Å, all at 4.98 Å and all at 7.92 Å)", "energy_meV_per_magnetic_atom": -2.9}, {"order": "spins opposed in none of the Rh–Rh pairs at 3.28 Å, none at 4.98 Å and all at 7.92 Å", "energy_meV_per_magnetic_atom": -1.1}, {"order": "parallel spins", "energy_meV_per_magnetic_atom": 0}, {"order": "spins opposed in all of the Rh–Rh pairs at 3.28 Å, half at 4.98 Å and half at 7.92 Å", "energy_meV_per_magnetic_atom": 54}]}, "ground_state": {"method": "r²SCAN", "program": "dft", "energy_above_hull_meV_per_atom": 72}, "notes_on_the_results": {"notes": ["By their coarse meshes of k-points, the list's energies can be several meV off.", "The magnetic order is undecided, since the lowest states are too close to rank with confidence. One of them has a net moment of 1.5 μB per formula unit, and the values are for another. Spins are parallel out to 3.28 Å, and opposed in all of the Rh–Rh pairs at 4.98 Å and in none at 6.56 Å. The spins form alternating (011) layers, 4.0 Å apart.", "This is the lowest state found from 12 collinear starts. The list's distances and energies, per Rh, are from rougher runs with fewer k-points, on the structure relaxed from parallel spins. With the two compared states relaxed and with the full k-points, this state lies 4.0 meV per Rh below parallel spins. The order that is lowest in the list has no final run to set against this one, so the pattern of the opposed spins is in doubt. The list leaves out further states, from +28 up.", "The ground state leaves out spin–orbit coupling, which is strong on Rh, and can change or remove the moments, and with them the order and any gap."]}}